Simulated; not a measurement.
{"formula": "Gd3YO6", "space_group": "R-3", "property": "shifts of the vibrations at Γ with pressure", "method": {"name": "harmonic modes at Γ, from force constants by displacements in r²SCAN, in cells with 2% less and more volume, with the shape and atoms relaxed, in the same magnetic order", "program": "The DFT code, with our own scripts for the modes and their slopes", "known_error": "We haven't tested a magnet's slopes against measurement, but in 14 insulators without moments, half of 62 measured slopes, all under 10 cm⁻¹ per GPa, were met within 0.4."}, "notes": ["A Grüneisen parameter is −d ln ν/d ln V, and a slope is that times the frequency over the bulk modulus, both at zero pressure and 0 K.", "In our tests, two codes' Grüneisen parameters differed by up to 0.15 for lines above 170 cm⁻¹, and mostly by up to 0.4 for those from 90 to 150, and none under 90 was compared. For a line near 90 cm⁻¹ that pressure softens fast, they were −5.9 and −4.4.", "Polar modes are taken at their transverse frequencies.", "The remaining notes are on the crystal's structure and ground state.", "The gap in r²SCAN is typically 20 to 30% too narrow, by our tests.", "r²SCAN can choose the wrong magnetic order, or give one to a crystal that really has none."], "structure": {"cell": {"a": 9.727, "c": 11.405}, "sites": [["Gd", "18f", 0.0386, 0.2658, 0.2096], ["Y", "3a", 0, 0, 0], ["Y", "3b", 0, 0, 0.5], ["O", "18f", 0.0279, 0.1868, 0.8719], ["O", "18f", 0.0269, 0.2168, 0.4036]], "relaxed_in": "r²SCAN", "starting_structure": "a calculated one from the Materials Project"}, "values": {"highest_mode_slope_cm-1_per_GPa": 5.1, "highest_mode_gruneisen_parameter": 1.2, "least_gruneisen_parameter_of_modes_from_50_cm-1": -0.8, "modes": [{"frequency_cm-1": 77, "symmetry": "Eu", "allowed_in": "infrared", "gruneisen_parameter": -0.8, "slope_cm-1_per_GPa": -0.5, "kinetic_energy_and_motion": "Gd 76%"}, {"frequency_cm-1": 90, "symmetry": "Au", "allowed_in": "infrared", "gruneisen_parameter": 0.0, "slope_cm-1_per_GPa": 0.0, "kinetic_energy_and_motion": "Gd 73%, Y 20%"}, {"frequency_cm-1": 112, "symmetry": "Ag", "allowed_in": "Raman", "gruneisen_parameter": 1.0, "slope_cm-1_per_GPa": 0.8, "kinetic_energy_and_motion": "Gd 98%"}, {"frequency_cm-1": 119, "symmetry": "Eu", "allowed_in": "infrared", "gruneisen_parameter": 1.4, "slope_cm-1_per_GPa": 1.1, "kinetic_energy_and_motion": "Gd 72%, Y 24%"}, {"frequency_cm-1": 126, "symmetry": "Eg", "allowed_in": "Raman", "gruneisen_parameter": 1.3, "slope_cm-1_per_GPa": 1.1, "kinetic_energy_and_motion": "Gd 98%"}, {"frequency_cm-1": 132, "symmetry": "Au", "allowed_in": "infrared", "gruneisen_parameter": 1.5, "slope_cm-1_per_GPa": 1.4, "kinetic_energy_and_motion": "Gd 81%"}, {"frequency_cm-1": 132, "symmetry": "Ag", "allowed_in": "Raman", "gruneisen_parameter": 1.6, "slope_cm-1_per_GPa": 1.4, "kinetic_energy_and_motion": "Gd 100%"}, {"frequency_cm-1": 150, "symmetry": "Eg", "allowed_in": "Raman", "gruneisen_parameter": 1.1, "slope_cm-1_per_GPa": 1.2, "kinetic_energy_and_motion": "Gd 97%"}, {"frequency_cm-1": 172, "symmetry": "Au", "allowed_in": "infrared", "gruneisen_parameter": 1.31, "slope_cm-1_per_GPa": 1.6, "kinetic_energy_and_motion": "Y 74%, Gd 24%"}, {"frequency_cm-1": 180, "symmetry": "Ag", "allowed_in": "Raman", "gruneisen_parameter": 1.28, "slope_cm-1_per_GPa": 1.6, "kinetic_energy_and_motion": "Gd 97%"}, {"frequency_cm-1": 196, "symmetry": "Eg", "allowed_in": "Raman", "gruneisen_parameter": 1.32, "slope_cm-1_per_GPa": 1.8, "kinetic_energy_and_motion": "Gd 96%"}, {"frequency_cm-1": 206, "symmetry": "Eu", "allowed_in": "infrared", "gruneisen_parameter": 1.38, "slope_cm-1_per_GPa": 2.0, "kinetic_energy_and_motion": "Y 63%, Gd 28%"}, {"frequency_cm-1": 216, "symmetry": "Eu", "allowed_in": "infrared", "gruneisen_parameter": 1.66, "slope_cm-1_per_GPa": 2.5, "kinetic_energy_and_motion": "Y 48%, Gd 28%, O 24%"}, {"frequency_cm-1": 238, "symmetry": "Au", "allowed_in": "infrared", "gruneisen_parameter": 1.09, "slope_cm-1_per_GPa": 1.8, "kinetic_energy_and_motion": "Y 37%, Gd 35%, O 28%"}, {"frequency_cm-1": 257, "symmetry": "Eu", "allowed_in": "infrared", "gruneisen_parameter": 1.29, "slope_cm-1_per_GPa": 2.3, "kinetic_energy_and_motion": "O 74%"}, {"frequency_cm-1": 268, "symmetry": "Eg", "allowed_in": "Raman", "gruneisen_parameter": 1.26, "slope_cm-1_per_GPa": 2.4, "kinetic_energy_and_motion": "O 96%"}, {"frequency_cm-1": 280, "symmetry": "Ag", "allowed_in": "Raman", "gruneisen_parameter": 1.25, "slope_cm-1_per_GPa": 2.5, "kinetic_energy_and_motion": "O 100%; stretches Gd–O"}, {"frequency_cm-1": 292, "symmetry": "Au", "allowed_in": "infrared", "gruneisen_parameter": 1.32, "slope_cm-1_per_GPa": 2.7, "kinetic_energy_and_motion": "O 70%, Y 28%"}, {"frequency_cm-1": 299, "symmetry": "Au", "allowed_in": "infrared", "gruneisen_parameter": 2.46, "slope_cm-1_per_GPa": 5.2, "kinetic_energy_and_motion": "O 96%; stretches Gd–O"}, {"frequency_cm-1": 304, "symmetry": "Eu", "allowed_in": "infrared", "gruneisen_parameter": 1.69, "slope_cm-1_per_GPa": 3.6, "kinetic_energy_and_motion": "O 85%; stretches Gd–O"}, {"frequency_cm-1": 317, "symmetry": "Au", "allowed_in": "infrared", "gruneisen_parameter": 2.16, "slope_cm-1_per_GPa": 4.8, "kinetic_energy_and_motion": "O 93%; stretches Gd–O"}, {"frequency_cm-1": 329, "symmetry": "Eg", "allowed_in": "Raman", "gruneisen_parameter": 1.38, "slope_cm-1_per_GPa": 3.2, "kinetic_energy_and_motion": "O 98%; stretches Gd–O"}, {"frequency_cm-1": 336, "symmetry": "Eu", "allowed_in": "infrared", "gruneisen_parameter": 1.46, "slope_cm-1_per_GPa": 3.4, "kinetic_energy_and_motion": "O 90%; stretches Gd–O"}, {"frequency_cm-1": 342, "symmetry": "Ag", "allowed_in": "Raman", "gruneisen_parameter": 1.77, "slope_cm-1_per_GPa": 4.3, "kinetic_energy_and_motion": "O 99%; stretches Gd–O"}, {"frequency_cm-1": 347, "symmetry": "Eg", "allowed_in": "Raman", "gruneisen_parameter": 1.65, "slope_cm-1_per_GPa": 4.0, "kinetic_energy_and_motion": "O 99%; stretches Gd–O"}, {"frequency_cm-1": 352, "symmetry": "Ag", "allowed_in": "Raman", "gruneisen_parameter": 0.93, "slope_cm-1_per_GPa": 2.3, "kinetic_energy_and_motion": "O 98%; stretches Gd–O"}, {"frequency_cm-1": 364, "symmetry": "Eu", "allowed_in": "infrared", "gruneisen_parameter": 1.96, "slope_cm-1_per_GPa": 5.0, "kinetic_energy_and_motion": "O 93%; stretches Gd–O"}, {"frequency_cm-1": 380, "symmetry": "Ag", "allowed_in": "Raman", "gruneisen_parameter": 1.74, "slope_cm-1_per_GPa": 4.6, "kinetic_energy_and_motion": "O 100%; stretches Gd–O"}, {"frequency_cm-1": 381, "symmetry": "Au", "allowed_in": "infrared", "gruneisen_parameter": 1.72, "slope_cm-1_per_GPa": 4.6, "kinetic_energy_and_motion": "O 93%; stretches Y–O and Gd–O"}, {"frequency_cm-1": 418, "symmetry": "Eg", "allowed_in": "Raman", "gruneisen_parameter": 1.64, "slope_cm-1_per_GPa": 4.8, "kinetic_energy_and_motion": "O 99%; stretches Gd–O"}, {"frequency_cm-1": 429, "symmetry": "Au", "allowed_in": "infrared", "gruneisen_parameter": 1.23, "slope_cm-1_per_GPa": 3.7, "kinetic_energy_and_motion": "O 93%; stretches Gd–O"}, {"frequency_cm-1": 446, "symmetry": "Eu", "allowed_in": "infrared", "gruneisen_parameter": 1.75, "slope_cm-1_per_GPa": 5.5, "kinetic_energy_and_motion": "O 97%; stretches Y–O and Gd–O"}, {"frequency_cm-1": 469, "symmetry": "Eg", "allowed_in": "Raman", "gruneisen_parameter": 1.55, "slope_cm-1_per_GPa": 5.1, "kinetic_energy_and_motion": "O 100%; stretches Gd–O and Y–O"}, {"frequency_cm-1": 525, "symmetry": "Au", "allowed_in": "infrared", "gruneisen_parameter": 1.29, "slope_cm-1_per_GPa": 4.7, "kinetic_energy_and_motion": "O 98%; stretches Gd–O"}, {"frequency_cm-1": 548, "symmetry": "Eu", "allowed_in": "infrared", "gruneisen_parameter": 1.3, "slope_cm-1_per_GPa": 5.0, "kinetic_energy_and_motion": "O 97%; stretches Gd–O"}, {"frequency_cm-1": 553, "symmetry": "Eg", "allowed_in": "Raman", "gruneisen_parameter": 1.32, "slope_cm-1_per_GPa": 5.1, "kinetic_energy_and_motion": "O 99%; stretches Gd–O"}, {"frequency_cm-1": 569, "symmetry": "Ag", "allowed_in": "Raman", "gruneisen_parameter": 1.23, "slope_cm-1_per_GPa": 4.9, "kinetic_energy_and_motion": "O 99%; stretches Y–O and Gd–O"}, {"frequency_cm-1": 605, "symmetry": "Ag", "allowed_in": "Raman", "gruneisen_parameter": 1.2, "slope_cm-1_per_GPa": 5.1, "kinetic_energy_and_motion": "O 99%; stretches Y–O and Gd–O"}], "bulk_modulus_GPa": 142, "percent_change_of_axes_for_1_percent_of_volume": {"a": 0.32, "c": 0.36}}, "ground_state": {"method": "r²SCAN", "program": "dft", "energy_above_hull_meV_per_atom": 15, "magnetic_order": "antiferromagnetic"}, "notes_on_the_results": {"notes": ["A separate calculation of its harmonic spectrum, by frozen waves, found no imaginary mode at its own wavevectors."]}, "run_times": {"this_property": ["r²SCAN relaxation in a fixed cell, 5 runs (20 atoms, 128 k-points, spin-polarised): from 32 s (2 steps) to 72 s (4 steps) on 16 vCPUs, summing to 4.4 min.", "r²SCAN finite-difference Γ-point phonons with their ground state, 3 runs (20 atoms, 32 k-points, spin-polarised): 8.4 to 9.3 min each on 16 vCPUs (AMD EPYC), summing to 27 min.", "Together these used 8.3 vCPU-hours."]}}